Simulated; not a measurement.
{"reaction": "[Ga(C₂H₈N₂)₂(H₂O)₂]³⁺ + C₂H₈N₂ ⇌ [Ga(C₂H₈N₂)₃]³⁺ + 2 H₂O", "what": "Binding of C₂H₈N₂, to give Ga(III) with 3 × ethylenediamine, at a net charge of +3", "ligand": {"name": "ethylenediamine", "as_a_neutral_molecule": "C₂H₈N₂", "SMILES_without_its_movable_protons,_and_with_its_donors_numbered": "[NH2:1]CC[NH2:2]"}, "about": "An equilibrium in water at 25 °C and infinite dilution, of the sort that decides what wet etches, cleans and polishes dissolve and keep in solution. A complex here has one central atom, and is given in its lowest form found, with whatever number of bound waters that has. Ions and ligands are crossed to fill series, so many of these species would really precipitate, polymerise or react further, or form too slowly to be seen, and none of that is considered.", "series": ["Binding of C₂H₈N₂, to give M(III) with 3 × ethylenediamine, at a net charge of +3", "Binding of L, with a charge of 0, to give Ga(III) with 3 × L, at a net charge of +3", "Binding of C₂H₈N₂, to give Ga(III) with n × ethylenediamine, at a net charge of +3"], "method": {"solvent": "There are two models of the water, both inside a continuum. The fuller one gives each solute 12 explicit outer waters, beyond any that are bound to its centre. The other has no outer waters. The continuum has no hydrogen bonds, and hydrates small or highly charged ions too weakly, so without outer waters a reaction that neutralises charge is often too favourable by many powers of ten.", "structures": "The learned potential OrbMol-v2, with a cheap continuum and corrections from DFT, searched the number of bound waters, the donors, the protons' places, the shape and the conformation. The lowest forms were then relaxed in B3LYP-D4 by PySCF, in C-PCM water with SMD's radii, with def2-SVP on H to F, def2-TZVP on heavier atoms (less the main groups' f functions), and diffuse functions on N, chalcogens and halogens. They were ranked by their free energy in ωB97M-V, the main method, less 8 kJ/mol for each bound water, which is our estimate of its gain from outer waters. The lowest was given outer waters, as were any close second and any likely form with one or two more bound waters, which may last only among outer ones. The lowest of those was then taken, by that method and the potential's vibrations, or by DFT's own where those were in doubt. It's used in every method. The model with no outer waters uses the form from which that cluster was begun, which needn't be its own lowest. Except under its clusters, a species is described below as it is with no outer waters.", "outer_waters": "The learned potential searched about 250 arrangements of the outer waters on that form, and B3LYP-D4 relaxed the whole of the likeliest cluster in which the solute keeps its protons and ligands. Its vibrations are from one-sided differences of DFT's forces, less the potential's estimate of their anharmonic error. A solute X has the chemical potential of X(H₂O)₁₂, less that of (H₂O)₁₂ at a twelfth of the liquid's concentration. One minimum so stands for the liquid's many arrangements. Bound waters may come off as it relaxes, which leaves more than 12 outer ones, and those further ones are subtracted at water's own chemical potential. The solute's conformation isn't searched again among the waters, so it may keep an inner hydrogen bond that they would really open. A free ligand, or an ion with only water's ligands, usually has the mean of two or three independent searches. Any CCSD(T) value with outer waters is ωB97M-V's, plus what CCSD(T) changes in the reaction without them, in which each proton is for this counted as H₃O⁺ less H₂O. There is none if a species has another form among the waters.", "free_energies": "All methods share the terms for nuclear motion: a rigid rotor with B3LYP-D4's unscaled harmonic vibrations, from differences of its forces, with Grimme's free-rotor entropy for modes under about 100 cm⁻¹. Small imaginary wavenumbers, which waters' nearly free turns often give, count as real. The terms include the spin's multiplicity and the symmetry number, which for a complex and its clusters is that of its donors on the nearest ideal polyhedron, halved if it's chiral and its ligand isn't. A linear complex has the whole molecule's, if that is larger. Other forms, conformers and orbital degeneracy aren't counted. Solutes are at 1 mol/L, and water is the pure liquid.", "energies": "Final energies are single points by PySCF, in the def2-TZVPD basis with density fitting, in SMD's continuum of water at 25 °C, with SMD18's radii for Br and I and at least 2 Å for each metal. Elements past Kr have def2's scalar-relativistic core potentials, and there is no other relativity, no spin–orbit coupling and no counterpoise correction. The second continuum is C-PCM, with 1.2 times the van der Waals radii (1.32 Å for H, and at least 2.4 Å for metals) and no surface tensions. The values in a vacuum are on the same structures. There most ions with two or more negative charges don't bind their last electrons, which only the basis holds in.", "water": "With outer waters, a water molecule's chemical potential is the step from (H₂O)₁₂ to (H₂O)₁₃, by the means of about 16 searches of each. Without them, it's that of one molecule in the continuum, at 55.34 mol/L.", "properties": "Charges, spins and Wiberg's bond orders are of ωB97M-V's orbitals in SMD, in intrinsic atomic orbitals that are built on the free atoms' Hartree–Fock orbitals. The frontier levels are that calculation's too, where the lowest empty one is often a diffuse state, and the dipole is about the centre of mass.", "tests": "Of 464 species that were searched again with twice the starts, 13 came out over 14 kJ/mol lower with outer waters, which is 2.5 powers of ten in a constant, and 13 as much higher. The largest fall was 25 kJ/mol. Of 925 searches of outer waters on ions that had several, 1 ended over 25 kJ/mol above their middle one, or the lower of two. Such a stray is left out, but wouldn't be noticed in a complex with a ligand, which nearly always has only one. In 189 reactions with no outer waters, ωB97M-V/def2-QZVPPD was 2.9 kJ/mol from the main method on average (4.2% of their free energies' mean size). In 189 reactions with no outer waters, ωB97M-V by Psi4 was 0.9 kJ/mol from the main method on average (1.3% of their free energies' mean size).", "runs": "The runs below include those on rival forms, whose warnings needn't apply to the forms that are used."}, "doubts": ["Some of these results are doubtful; see the notes after them."], "results": [{"model": "with 12 outer waters", "equation": "[Ga(C₂H₈N₂)₂(H₂O)₂]³⁺ + C₂H₈N₂ ⇌ [Ga(C₂H₈N₂)₃]³⁺ + 2 H₂O", "known_error": "Against 553 binding constants that were measured, or follow from measured constants, ωB97M-V's values with 12 outer waters were 2.5 powers of ten off on average (50% of their mean size), with a mean error of +1.8. The other methods' average misses were: PBE0-D3(BJ) 3.3, r²SCAN-D4 2.9, CCSD(T) 2.5 (on 131). Between like-charged cases that differ only in the ion or the ligand, the 2741 changes were off by 67% of their measured mean size, and 92% of the 1754 of a power of ten or more had the right sign. Within one oxidation state, the 2708 changes were off by 67% of their measured mean size, and 92% of the 1736 of a power of ten or more had the right sign. The check of ωB97M-V, whose marks were 2 powers of ten, 50% and 85%, was missed. For the 172 with a ligand that we class, like this one, as binding by two donors, the mean error was +2.3, with a standard deviation of 1.8. For the 7 with this ion, the mean error was +3.3, with a standard deviation of 3.2. For the 21 with this ligand, the mean error was +2.8, with a standard deviation of 1.6. Too few have this case's charges to give an error for those.", "scatter": "Independent searches of one solute's outer waters scatter by about 6 kJ/mol, which here is a standard deviation of about 1.5 in the value.", "log₁₀ K of binding": {"ωB97M-V": 9.3, "PBE0-D3(BJ)": 8.9, "r²SCAN-D4": 6.4}, "agreement": "The 3 methods agree in sign, and span 2.9, or 31% of ωB97M-V's value. They share the structures and the model of the water, whose errors aren't in that spread."}, {"model": "with no outer waters", "equation": "[Ga(C₂H₈N₂)₂(H₂O)₂]³⁺ + C₂H₈N₂ ⇌ [Ga(C₂H₈N₂)₃]³⁺ + 2 H₂O", "known_error": "Against 553 binding constants that were measured, or follow from measured constants, ωB97M-V's values with no outer waters were 9.3 powers of ten off on average (185% of their mean size), with a mean error of +9.3. The other methods' average misses were: PBE0-D3(BJ) 10.0, r²SCAN-D4 10.1, LC-ωPBE-D3(BJ) 10.4, CCSD(T) 9.1 (on 188). Between like-charged cases that differ only in the ion or the ligand, the 2741 changes were off by 121% of their measured mean size, and 93% of the 1754 of a power of ten or more had the right sign. Within one oxidation state, the 2708 changes were off by 120% of their measured mean size, and 93% of the 1736 of a power of ten or more had the right sign. The check of ωB97M-V, whose marks were 2 powers of ten, 50% and 85%, was missed. For the 172 with a ligand that we class, like this one, as binding by two donors, the mean error was +9.8, with a standard deviation of 4.6. For the 7 with this ion, the mean error was +16.2, with a standard deviation of 8.6. For the 21 with this ligand, the mean error was +5.5, with a standard deviation of 1.2. Too few have this case's charges to give an error for those.", "log₁₀ K of binding": {"ωB97M-V": 14.3, "PBE0-D3(BJ)": 15.8, "r²SCAN-D4": 14.1, "LC-ωPBE-D3(BJ)": 17.0}, "agreement": "The 4 methods agree in sign, and span 2.9, or 20% of ωB97M-V's value. They share the structures and the model of the water, whose errors aren't in that spread.", "in_another_continuum": {"ωB97M-V in C-PCM": 17.5}}], "free_energy's_parts_kJ_per_mol": {"ωB97M-V energy in a vacuum": -154.3, "ωB97M-V SMD solvation": 69.6, "B3LYP-D4 nuclear motion, with spin and symmetry": 3.0, "total with no outer waters": -81.7, "ωB97M-V change to the model with outer waters": 28.5, "total with 12 outer waters": -53.2}, "species": [{"species": "[Ga(C₂H₈N₂)₂(H₂O)₂]³⁺", "spin": "singlet", "coordination_number": 6, "shape": "octahedral", "opposite_each_other": ["H₂O and amine N of C₂H₈N₂", "H₂O and amine N of C₂H₈N₂", "amine N of C₂H₈N₂ and amine N of C₂H₈N₂"], "bonds_to_the_centre": [{"donor": "amine N of C₂H₈N₂", "B3LYP-D4_lengths_Å": [2.057, 2.058, 2.074, 2.075], "ωB97M-V_bond_orders": [0.46, 0.46, 0.45, 0.44]}, {"donor": "H₂O", "B3LYP-D4_lengths_Å": [2.095, 2.095], "ωB97M-V_bond_orders": [0.36, 0.35]}], "ωB97M-V_charges_e": {"Ga": 1.24, "C₂H₈N₂, on average": 0.65, "H₂O, on average": 0.23}, "most_positive_proton": {"on": "O", "ωB97M-V_charge_e": 0.447, "B3LYP-D4_bond_length_Å": 0.973}, "ωB97M-V_levels_eV": {"highest filled": -11.325, "lowest empty": 0.337}, "ωB97M-V_dipole_D": 3.79, "ωB97M-V_SMD_solvation_energy_kJ_per_mol": -1759.4, "B3LYP-D4_zero_point_energy_kJ_per_mol": 746.3, "symmetry_number": 1.0, "searched": {"relaxations by the learned potential": 264, "constitutions ranked by DFT": 16, "forms that DFT began to relax": 9}, "other_forms": [{"form": "[Ga(C₂H₈N₂)(C₂H₉N₂)(OH)(H₂O)₂]³⁺", "spin": "singlet", "shape": "octahedral", "donors": {"amine N of C₂H₉N₂": 1, "amine N of C₂H₈N₂": 2, "H₂O": 2, "OH": 1}, "the_ligands'_movable_protons_are_on": {"amine N": 1}, "free_energy_above_it_with_no_outer_waters_kJ_per_mol": {"ωB97M-V": 18.6, "PBE0-D3(BJ)": 16.5, "r²SCAN-D4": 10.5, "LC-ωPBE-D3(BJ)": 23.0}}, {"form": "[Ga(C₂H₈N₂)(C₂H₉N₂)(OH)(H₂O)]³⁺", "spin": "singlet", "shape": "trigonal bipyramidal", "donors": {"amine N of C₂H₈N₂": 2, "amine N of C₂H₉N₂": 1, "H₂O": 1, "OH": 1}, "the_ligands'_movable_protons_are_on": {"amine N": 1}, "free_energy_above_it_with_no_outer_waters_kJ_per_mol": {"ωB97M-V": 22.8, "PBE0-D3(BJ)": 16.4, "r²SCAN-D4": 18.3, "LC-ωPBE-D3(BJ)": 21.0}}, {"form": "[Ga(C₂H₉N₂)₂(OH)₂(H₂O)]³⁺", "spin": "singlet", "shape": "trigonal bipyramidal", "donors": {"amine N of C₂H₉N₂": 2, "H₂O": 1, "OH": 2}, "the_ligands'_movable_protons_are_on": {"amine N": 2}, "free_energy_above_it_with_no_outer_waters_kJ_per_mol": {"ωB97M-V": 33.1, "PBE0-D3(BJ)": 26.7, "r²SCAN-D4": 21.9, "LC-ωPBE-D3(BJ)": 35.4}}], "forms_compared_with_outer_waters": {"about": "Each is from its own search, and as DFT left it. Their free energies are by ωB97M-V and the learned potential's vibrations, and are unsure by about 10 kJ/mol. ", "forms": [{"form": "[Ga(C₂H₈N₂)₂(H₂O)₂]³⁺", "spin": "singlet", "shape": "octahedral", "donors": {"amine N of C₂H₈N₂": 4, "H₂O": 2}, "free_energy_kJ_per_mol": 0}, {"form": "[Ga(C₂H₈N₂)(C₂H₉N₂)(OH)(H₂O)₂]³⁺", "spin": "singlet", "shape": "octahedral", "donors": {"amine N of C₂H₉N₂": 1, "amine N of C₂H₈N₂": 2, "H₂O": 2, "OH": 1}, "the_ligands'_movable_protons_are_on": {"amine N": 1}, "free_energy_kJ_per_mol": 4}]}, "its_clusters_with_outer_waters": [{"hydrogen_bonds_given_to_the_outer_waters": 8, "hydrogen_bonds_taken_from_them": 1, "ωB97M-V_charge_on_them_e": 0.49, "B3LYP-D4_bonds_to_the_centre_Å": {"amine N of C₂H₈N₂": [2.069, 2.07, 2.095, 2.102], "H₂O": [2.031, 2.049]}, "ωB97M-V_chemical_potential_less_that_with_no_outer_waters_kJ_per_mol": -40.4}]}, {"species": "C₂H₈N₂", "spin": "singlet", "most_positive_proton": {"on": "N", "ωB97M-V_charge_e": 0.289, "B3LYP-D4_bond_length_Å": 1.022}, "ωB97M-V_most_negative_donor's_charge_e": -0.72, "ωB97M-V_levels_eV": {"highest filled": -8.885, "lowest empty": 1.43}, "ωB97M-V_dipole_D": 0.48, "ωB97M-V_SMD_solvation_energy_kJ_per_mol": -39.3, "B3LYP-D4_zero_point_energy_kJ_per_mol": 288.7, "symmetry_number": 2, "searched": {"relaxations by the learned potential": 132, "constitutions ranked by DFT": 1, "forms that DFT began to relax": 5}, "its_clusters_with_outer_waters": [{"hydrogen_bonds_given_to_the_outer_waters": 0, "hydrogen_bonds_taken_from_them": 2, "ωB97M-V_charge_on_them_e": -0.24, "ωB97M-V_chemical_potential_less_that_with_no_outer_waters_kJ_per_mol": 13.5}, {"hydrogen_bonds_given_to_the_outer_waters": 1, "hydrogen_bonds_taken_from_them": 2, "ωB97M-V_charge_on_them_e": -0.2, "ωB97M-V_chemical_potential_less_that_with_no_outer_waters_kJ_per_mol": 15.6}, {"hydrogen_bonds_given_to_the_outer_waters": 1, "hydrogen_bonds_taken_from_them": 2, "ωB97M-V_charge_on_them_e": -0.24, "ωB97M-V_chemical_potential_less_that_with_no_outer_waters_kJ_per_mol": 13.2}]}, {"species": "[Ga(C₂H₈N₂)₃]³⁺", "spin": "singlet", "coordination_number": 6, "shape": "octahedral", "bonds_to_the_centre": [{"donor": "amine N of C₂H₈N₂", "B3LYP-D4_lengths_Å": [2.105, 2.105, 2.106, 2.108, 2.108, 2.108], "ωB97M-V_bond_orders": [0.43, 0.43, 0.43, 0.43, 0.43, 0.43]}], "ωB97M-V_charges_e": {"Ga": 1.15, "C₂H₈N₂, on average": 0.62}, "most_positive_proton": {"on": "N", "ωB97M-V_charge_e": 0.349, "B3LYP-D4_bond_length_Å": 1.024}, "ωB97M-V_levels_eV": {"highest filled": -10.837, "lowest empty": 0.535}, "ωB97M-V_dipole_D": 0.04, "ωB97M-V_SMD_solvation_energy_kJ_per_mol": -1667.5, "B3LYP-D4_zero_point_energy_kJ_per_mol": 919.0, "symmetry_number": 3.0, "searched": {"relaxations by the learned potential": 308, "constitutions ranked by DFT": 16, "forms that DFT began to relax": 9}, "other_forms": [{"form": "[Ga(C₂H₈N₂)₂(C₂H₉N₂)(OH)]³⁺", "spin": "singlet", "shape": "octahedral", "donors": {"amine N of C₂H₈N₂": 4, "amine N of C₂H₉N₂": 1, "OH": 1}, "the_ligands'_movable_protons_are_on": {"amine N": 1}, "free_energy_above_it_with_no_outer_waters_kJ_per_mol": {"ωB97M-V": 23.8, "PBE0-D3(BJ)": 22.3, "r²SCAN-D4": 15.6, "LC-ωPBE-D3(BJ)": 28.8}}], "B3LYP-D4_harmonic_wavenumbers_cm⁻¹": "90 91 109 122 125 145 188 212 218 249 272 274 292 295 306 322 330 376 471 473 489 523 527 537 640 647 673 697 710 726 880 883 884 891 892 895 986 988 994 1024 1026 1032 1067 1069 1073 1095 1097 1105 1108 1109 1118 1165 1171 1184 1273 1277 1279 1312 1313 1315 1341 1342 1343 1386 1386 1388 1419 1420 1422 1458 1461 1465 1468 1470 1474 1579 1582 1583 1587 1588 1588 3074 3074 3075 3076 3076 3077 3133 3133 3134 3141 3141 3142 3464 3465 3466 3466 3467 3470 3531 3531 3532 3532 3533 3533", "B3LYP-D4_atoms_Å": "Ga 0.000 0.000 0.000; N -1.450 1.069 -1.092; C -0.836 2.301 -1.644; C 0.568 1.968 -2.126; N 1.302 1.307 -1.020; H -2.261 1.304 -0.513; H -1.811 0.485 -1.852; H -1.441 2.711 -2.465; H -0.795 3.048 -0.837; H 1.089 2.876 -2.462; H 0.524 1.262 -2.969; H 1.664 2.011 -0.368; H 2.125 0.815 -1.381; N 0.161 -1.523 -1.444; C 1.014 -2.612 -0.909; C 2.173 -1.990 -0.143; N 1.624 -1.037 0.853; H -0.761 -1.884 -1.704; H 0.566 -1.152 -2.309; H 1.386 -3.257 -1.717; H 0.396 -3.224 -0.235; H 2.779 -2.767 0.343; H 2.821 -1.424 -0.829; H 1.323 -1.542 1.693; H 2.351 -0.387 1.166; N -0.150 1.250 1.687; C -0.874 0.528 2.762; C -2.024 -0.248 2.136; N -1.487 -1.081 1.032; H 0.775 1.544 2.013; H -0.648 2.113 1.447; H -0.164 -0.163 3.241; H -1.247 1.224 3.526; H -2.530 -0.866 2.890; H -2.760 0.446 1.706; H -2.240 -1.366 0.399; H -1.095 -1.951 1.407", "its_clusters_with_outer_waters": [{"hydrogen_bonds_given_to_the_outer_waters": 8, "hydrogen_bonds_taken_from_them": 0, "ωB97M-V_charge_on_them_e": 0.32, "B3LYP-D4_bonds_to_the_centre_Å": {"amine N of C₂H₈N₂": [2.098, 2.1, 2.1, 2.103, 2.108, 2.108]}, "ωB97M-V_chemical_potential_less_that_with_no_outer_waters_kJ_per_mol": -15.8}], "the_first_cluster's_B3LYP-D4_atoms_Å": "Ga 0.000 0.000 0.000; N -1.357 0.985 -1.270; C -0.706 2.173 -1.861; C 0.734 1.817 -2.206; N 1.375 1.224 -1.011; H -2.224 1.250 -0.796; H -1.640 0.335 -2.017; H -1.241 2.516 -2.758; H -0.730 2.982 -1.116; H 1.280 2.708 -2.546; H 0.753 1.073 -3.013; H 1.699 1.982 -0.391; H 2.210 0.697 -1.278; N 0.226 -1.609 -1.344; C 0.945 -2.702 -0.654; C 2.075 -2.088 0.162; N 1.531 -1.012 1.022; H -0.679 -1.931 -1.694; H 0.775 -1.319 -2.164; H 1.346 -3.431 -1.373; H 0.236 -3.224 0.003; H 2.579 -2.859 0.763; H 2.820 -1.639 -0.511; H 1.145 -1.426 1.879; H 2.296 -0.383 1.296; N -0.270 1.379 1.572; C -1.132 0.773 2.612; C -2.205 -0.077 1.941; N -1.551 -1.004 0.993; H 0.627 1.663 1.990; H -0.700 2.235 1.211; H -0.495 0.141 3.247; H -1.591 1.544 3.248; H -2.787 -0.623 2.697; H -2.898 0.563 1.376; H -2.229 -1.375 0.312; H -1.166 -1.801 1.514; O 2.312 2.090 2.836; H 2.629 2.408 3.694; H 3.032 1.521 2.465; O -2.307 -0.823 -3.509; H -1.503 -0.797 -4.080; H -2.861 -0.046 -3.748; O -0.022 -2.717 2.946; H 0.235 -3.651 2.906; H -0.273 -2.570 3.871; O -4.035 1.356 -3.666; H -3.582 2.211 -3.718; H -4.252 1.241 -2.708; O -0.049 -0.695 -5.062; H -0.016 -1.323 -5.799; H 0.783 -0.845 -4.556; O 0.068 5.314 0.327; H -0.589 5.142 1.021; H -0.421 5.188 -0.502; O 2.273 3.632 0.531; H 2.239 3.235 1.430; H 1.493 4.227 0.458; O 4.054 0.578 1.397; H 4.880 0.220 1.755; H 4.318 1.203 0.676; O -3.390 -1.750 -1.199; H -3.950 -2.528 -1.333; H -2.965 -1.566 -2.071; O -4.495 0.778 -1.001; H -4.217 -0.169 -0.993; H -5.412 0.781 -0.688; O 2.220 -1.054 -3.507; H 2.812 -1.786 -3.742; H 2.791 -0.271 -3.468; O 4.540 2.490 -0.518; H 3.741 3.015 -0.278; H 4.375 2.184 -1.423"}], "notes_on_the_results": {"doubts": ["C₂H₈N₂: In a cluster with outer waters: It has an imaginary wavenumber of 102i cm⁻¹, which was counted as real, so it may not be a minimum."]}, "run_times": ["a search by a learned potential (OrbMol-v2, with a cheap continuum), with single points and forces by B3LYP-D4 in C-PCM water in PySCF, 2 runs (37 to 46 atoms): 795 to 1,403 s each on 16 vCPUs (AMD EPYC).", "relaxation of the likeliest forms by B3LYP-D4 in C-PCM water, in PySCF, 2 runs (34 to 46 atoms): 1,070 to 1,225 s each on 16 vCPUs (AMD EPYC, Intel Xeon).", "a search by a learned potential (OrbMol-v2, with a cheap continuum), with single points by B3LYP-D4 in C-PCM water in PySCF, 2 runs (3 to 12 atoms): 18 to 60 s each on 8 vCPUs (AMD EPYC).", "relaxation of the likeliest forms by B3LYP-D4 in C-PCM water, in PySCF, 2 runs (3 to 12 atoms): 17 to 76 s each on 4 vCPUs (AMD EPYC).", "vibrations by B3LYP-D4 in C-PCM water, in PySCF, 2 runs (3 to 12 atoms): 5 to 132 s each on 4 vCPUs (AMD EPYC).", "def2-TZVPD single points in PySCF, in four functionals in SMD water, and in ωB97M-V also in C-PCM and a vacuum, 7 runs (3 to 31 atoms): 11 to 1,295 s each on 4 vCPUs (AMD EPYC).", "def2-TZVPD single points in PySCF, in four functionals in SMD water, and in ωB97M-V also in C-PCM and a vacuum, 6 runs (34 to 43 atoms): 706 to 1,728 s each on 8 vCPUs (AMD EPYC).", "vibrations by B3LYP-D4 in C-PCM water, in PySCF, 4 runs (31 to 34 atoms): 1,259 to 2,372 s each on 16 vCPUs (AMD EPYC, Intel Xeon).", "a search of outer waters by a learned potential (OrbMol-v2, with a cheap continuum), 6 runs (48 to 73 atoms): 456 to 1,681 s each on 32 vCPUs (AMD EPYC, Intel Xeon).", "relaxation with outer waters by B3LYP-D4 in C-PCM water, in PySCF, 3 runs (67 to 73 atoms): 891 to 2,090 s each on 32 vCPUs (AMD EPYC).", "def2-TZVPD single points in PySCF, in three functionals in SMD water, 3 runs (67 to 73 atoms): 927 to 2,506 s each on 32 vCPUs (AMD EPYC, Intel Xeon).", "vibrations with outer waters by B3LYP-D4 in C-PCM water, in PySCF, 12 runs (48 to 73 atoms): 1,394 to 5,380 s each on 32 vCPUs (AMD EPYC, Intel Xeon).", "relaxation with outer waters by B3LYP-D4 in C-PCM water, in PySCF, 3 runs (48 atoms): 734 to 1,024 s each on 16 vCPUs (AMD EPYC).", "def2-TZVPD single points in PySCF, in three functionals in SMD water, 3 runs (48 atoms): 549 to 678 s each on 16 vCPUs (AMD EPYC).", "vibrations by B3LYP-D4 in C-PCM water, in PySCF, 2 runs (37 to 40 atoms): 1,434 to 2,540 s each on 32 vCPUs (AMD EPYC, Intel Xeon)."]}